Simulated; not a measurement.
{"title": "A matched pair for the selective deposition of Ru: RuO₄, with EtSH as the inhibitor, on TiN(100) and on SiO₂", "precursor": "RuO₄ [ruthenium tetroxide]", "inhibitor": "EtSH [ethanethiol]", "co-reactant": "H₂ [hydrogen]", "series": ["Selective deposition: each precursor, after EtSH [ethanethiol], on two surfaces. The first is bare TiN(100), and the second is amorphous SiO₂ with 4.1 OH per nm²", "Selective deposition: RuO₄ [ruthenium tetroxide], after each inhibitor, on two surfaces. The first is bare TiN(100), and the second is amorphous SiO₂ with 4.1 OH per nm²"], "method": "Plane-wave PAW DFT, on periodic slabs. Learned potentials quenched any glass and proposed the poses and paths, and r²SCAN+rVV10 refined the lowest, so it gives the structures, bond lengths and charges. The other functionals' energies are single points on those structures, with hybrids only where the slab has a gap. A lower pose or path may exist, and only a few sorts of first reaction were searched. On a layer those were up to three sorts at what is left of the surface, and one attack on the inhibitor.", "known_errors": "Such calculations failed our test of whether they predict a measured selectivity. A kinetic rule, which we fixed beforehand, turned their energies into a call of growth on one surface, on the other, or with no selectivity. It was right for 22 of 50 published cases (44%), where always saying “no selectivity” is right for 25. Of the 25 selective cases it got 6 and had 3 backwards, and it called 9 of the other 25 selective. Where all the functionals agreed it was right for 19 of 38. On 24 further cases it got 11, as does that same guess. This tests the slabs, the energies and that rule together, and says nothing of any one energy's accuracy. The simpler comparisons of rates that are given here weren't tested themselves, and neither they nor the methods' agreement should be read as a forecast of whether or where a film grows. Each surface is one small, ideal patch, which is taken to stay as it is. A rate is that of the most reactive site that was found, however scarce, so a face with few such sites can seem as reactive as one with many. Steps, grain boundaries, dirt, later reactions, the precursor's decomposition in the gas and the growth of nuclei are left out, so a ratio of first steps' rates isn't a film's selectivity. This method's transition states missed our check against measurements: r²SCAN+rVV10 put 18 of 19, mostly of small molecules on silicon and metals, lower against the gas than experiments do, and was off by 0.38 eV on average (76% of their mean size, or 3.7 decades in a rate at 250 °C), and rev-vdW-DF2 by 0.30 eV (59%). A second check judged r²SCAN+rVV10's mean errors by pass marks that we fixed beforehand. Its measurements are mostly of small molecules, and its desorptions mostly of weakly bound ones, near 200 K. The 55 free-energy barriers to desorption from metals were 22% off, mostly too high, which passes, but is no better than guessing one value for all (rev-vdW-DF2 was 30% off, mostly too low, and misses). Without Au and Ag r²SCAN+rVV10's error is 32%, which would miss. The 31 on bare oxides and graphite were 18% off, which passes (rev-vdW-DF2 was 29% off, and misses). The 20 prefactors of desorption were 1.5 decades off, mostly too high, which only just passes, but is no better than guessing one value for all. The 16 free-energy barriers to a first reaction on metals were 26% off, mostly too low, which misses (rev-vdW-DF2 was 26% off, mostly too low, and misses). The 14 free-energy barriers to a layer's decomposition on metals were 51% off, mostly too high, which misses, and is no better than guessing one value for all (rev-vdW-DF2 was 50% off, and misses). The worst was four times too high, in a perfect layer that left its fragments no free site, and 3 more layers gave no value. The 10 chances that a precursor reacts at a collision were 4.2 decades off, too high in 8, which misses, and is no better than guessing one value for all (rev-vdW-DF2 was 4.0 decades off, too high in 8, and misses). About half of those references are our estimates from the dose that saturates a face, whereas the calculation is for its best site. The 12 chances that H₂ or CH₄ reacts at a collision with a metal were 1.6 decades off, too high in 12, which passes (rev-vdW-DF2 was 1.0 decades off, too high in 10, and passes). The 43 full layers' densities were 27% off, which misses. On metals the outcome was right for 42 of 43 molecules that react on heating, and 18 of 27 that leave whole, which misses. Another 5 of its slowest cases hadn't ended. No rate was checked for a precursor of Mo, Ru or Hf, on a native oxide, or for any precursor on a layer. The SiO₂ slab isn't in its lowest form. The values here count from the slab as it was prepared, unless they say otherwise.", "definitions": "Energies are electronic ones, in eV, with no zero-point term. A binding energy, a top and a reaction energy count from the surface and the molecule apart, and are negative where they lie lower. A reaction's top is its highest saddle, or what stands in for one, and its products may lie higher still. Its barrier is that top above the whole molecule's bound state, as it's given. No barrier was searched between that state and the gas or a path's start, so the desorption barrier is taken as the binding's size. A reaction's values are those of the site where its path was followed, and its product may lie lower at another. A table of the fastest reaction's rates takes each method's own fastest at each temperature. But on a layer each reaction's way in from the gas was followed too, and gives the top where it's the harder step. A layer's loss counts from the intact layer, with any co-reactant apart. It's that of one of the better-held molecules, so a weaker one may go sooner, and the last ones later. A method that has no value for it is given r²SCAN+rVV10's in the fates. Those and the uptakes are a freshly dosed layer's, before any co-reactant. A star marks what is bound to the surface, and ·H a molecule or ligand that has taken up a hydrogen.", "rates": {"about": "Rates are by transition-state theory, from each named method's energies on r²SCAN+rVV10's structures, with a value for each temperature. The spread is the range of the methods' logarithms. rev-vdW-DF2 and optB88-vdW are close kin, so their agreement shows little. Gases are ideal, with their translation, rigid rotation, symmetry number and spin. Calculated vibrations are r²SCAN+rVV10's harmonic ones, of the whole molecule and of the surface's light atoms that it engages. A small imaginary one counts as real, and any under 50 cm⁻¹ is raised to that. Vibrations from the clean face are r²SCAN+rVV10's harmonic ones for the same sort of state without the inhibitor, so they leave out any entropy that crowding takes. Estimated vibrations come from a rule of ours, which turns a gas's rigid motions into soft vibrations and is fitted to calculated ones, so their prefactors are only typical ones. On 919 calculated states, most of them outside that fit, it misses the free energy's thermal part by 12% on average (about 13-fold in a rate at 280 °C), and by far more with bulky ligands, so it's shifted to match a like calculated state where there is one. Every site is taken to cover 0.2 nm², to match the calculated one, to ignore its neighbours and to trap each molecule that strikes it while it's empty. Desorption follows from that by detailed balance. “At once” marks a constant over kT/h, about 10¹³ s⁻¹, where this theory fails and no spread is given. A reaction's rate is how fast an unreacted site is converted for good, if that were its only reaction. A product can fall back until its by-product leaves, or until a further step uses it up, which is assumed to take a second. Only the time that a site spends unreacted is counted, so a rate can exceed that step's. A layer's group that leaves as a molecule counts as lost only once it's in the gas. An H atom that splits off an arriving molecule on a metal is assumed not to return. The rate includes the wait for a molecule, so it can't exceed the collisions, and methods that all reach that limit may still differ on the barrier. Tunnelling, other conformers and a weakly bound molecule's free gliding are left out, so the spread isn't the whole error. These are single steps on an ideal face, and not rates of growth.", "celsius": [150, 250, 350], "pressures_Pa": {"precursor": 10, "inhibitor": 100, "co-reactant": 100}}, "surfaces": {"TiN(100)": {"is": "bare TiN(100)", "work_function_eV": {"r²SCAN+rVV10": 2.79}}, "SiO₂": {"is": "amorphous SiO₂ with 4.1 OH per nm²", "note": "This is one patch of 1.5 nm² of one glass, whose sites differ from each other and from other patches'. It has strained small rings, and hollows about 5 Å deep.", "slab's_band_edges_from_the_vacuum_eV": {"r²SCAN+rVV10": {"highest_filled": -8.15, "lowest_empty": -1.93}, "HSE06-D3(BJ)": {"highest_filled": -9.09, "lowest_empty": -1.75}}}}, "precursor_on_the_clean_surfaces": {"TiN(100)": {"cell": "1.16 nm², 104 atoms before the gas, 3×3 k-points and 540 eV", "doubts": ["Some of these results are doubtful; see the notes after them."], "whole_molecule": {"held_by": "4 bonds between its O and the face's Ti and 1 bond between its Ru and the face's N", "shortest_distances_Å": {"its O to the face's Ti": 1.73, "its Ru to the face's N": 1.98}, "its_most_stretched_bond": "Ru–O, by 22%", "bader_charge_of_the_bound_molecule_e": -2.63, "binding_energy_eV": {"r²SCAN+rVV10": -8.75, "rev-vdW-DF2": -7.29, "optB88-vdW": -7.72, "spread": "1.46 eV (17%)"}, "vibrations": "calculated", "desorption": {"log10_prefactor_per_second_at_250_C": 17.5, "log10_rate_constant_per_second": {"r²SCAN+rVV10": [-85.8, -66.1, -52.7], "rev-vdW-DF2": [-68.4, -51.9, -40.8], "optB88-vdW": [-73.5, -56.1, -44.3], "spread": [17.4, 14.2, 11.9]}}}, "fastest_reaction_by_r²SCAN+rVV10_at_250_C": {"equation": "RuO₄ → RuO₂* + O* + O*, in which further bonds part too", "doubts": ["Some of these results are doubtful; see the notes after them."], "sort": "scission of its Ru–O bond", "lengths_at_its_top_Å": {"Ru–O, parting": 2.93}, "bader_charge_of_the_gas's_atoms_at_its_end_e": -3.13, "reaction_energy_eV": {"r²SCAN+rVV10": -7.85, "rev-vdW-DF2": -6.43, "optB88-vdW": -6.95, "spread": "1.42 eV (18%)"}, "vibrations": "calculated", "log10_prefactor_per_second_at_250_C": 12.9, "notes_on_the_results": {"doubts": ["By r²SCAN+rVV10 at 250 °C its product mostly falls back, so its rate rests on the assumed further step, and would be higher if that is quicker.", "One of its bonds parts where no saddle was located, so its saddle is that of another stage.", "Bonds other than its own changed too, and the energies include that."]}}, "notes_on_the_results": {"doubts": ["The bound molecule has a bond far longer than in the gas (Ru–O, by 22%), so it's only loosely called whole."]}}, "SiO₂": {"whole_molecule": {"held_by": "no bond or hydrogen bond, going by distances", "shortest_distances_Å": {"its Ru to the face's O": 3.24}, "bader_charge_of_the_bound_molecule_e": -0.02, "binding_energy_eV": {"r²SCAN+rVV10": -0.64, "rev-vdW-DF2": -0.49, "optB88-vdW": -0.7, "HSE06-D3(BJ)": -0.7, "ωB97M-V": -0.62, "spread": "0.21 eV (33%)"}, "vibrations": "calculated", "desorption": {"log10_prefactor_per_second_at_250_C": 15.2, "log10_rate_constant_per_second": {"r²SCAN+rVV10": [8.9, 10.1, 10.9], "rev-vdW-DF2": [10.6, 11.5, 12.1], "optB88-vdW": [8.2, 9.5, 10.4], "HSE06-D3(BJ)": [8.2, 9.6, 10.5], "ωB97M-V": [9.1, 10.3, 11.1], "spread": [2.4, 2.0, 1.7]}}}, "fastest_reaction_by_r²SCAN+rVV10_at_250_C": {"equation": "O–H* + RuO₄ → O–RuO₃(OH)*", "doubts": ["Some of these results are doubtful; see the notes after them."], "sort": "addition of the face's O–H to its oxo ligand", "lengths_at_its_top_Å": {"O–H, parting": 1.39, "H–O, forming": 1.07, "Ru–O, forming": 2.22}, "bader_charge_of_the_gas's_atoms_at_its_end_e": -0.1, "reaction_energy_eV": {"r²SCAN+rVV10": 0.51, "rev-vdW-DF2": 0.62, "optB88-vdW": 0.41, "HSE06-D3(BJ)": 0.64, "ωB97M-V": 0.67, "spread": "0.26 eV (51%)"}, "vibrations": "calculated", "log10_prefactor_per_second_at_250_C": 11.0, "notes_on_the_results": {"doubts": ["By r²SCAN+rVV10 at 250 °C its product mostly falls back, so its rate rests on the assumed further step, and would be higher if that is quicker."]}}}}, "inhibitor_on_the_clean_surfaces": {"TiN(100)": {"cell": "1.16 nm², 104 atoms before the gas, 3×3 k-points and 510 eV", "whole_molecule": {"held_by": "1 bond between its S and the face's Ti", "shortest_distances_Å": {"its S to the face's Ti": 2.68}, "bader_charge_of_the_bound_molecule_e": -0.02, "binding_energy_eV": {"r²SCAN+rVV10": -0.85, "rev-vdW-DF2": -0.76, "optB88-vdW": -0.85, "spread": "0.09 eV (11%)"}, "vibrations": "calculated", "desorption": {"log10_prefactor_per_second_at_250_C": 16.4, "log10_rate_constant_per_second": {"r²SCAN+rVV10": [7.5, 9.3, 10.4], "rev-vdW-DF2": [8.7, 10.2, 11.2], "optB88-vdW": [7.6, 9.3, 10.4], "spread": [1.2, 0.9, 0.8]}}}, "fastest_reaction_by_r²SCAN+rVV10_at_250_C": {"equation": "EtSH → SEt* + H*, by S–H scission, with the H going to the face's N", "doubts": ["Some of these results are doubtful; see the notes after them."], "sort": "scission of its S–H bond at the face's N", "lengths_at_its_top_Å": {"S–H, parting": 1.55, "H–N, forming": 1.44}, "bader_charge_of_the_gas's_atoms_at_its_end_e": -0.25, "vibrations": "calculated and estimated", "log10_prefactor_per_second_at_250_C": 13.0, "notes_on_the_results": {"doubts": ["By r²SCAN+rVV10 at 250 °C its H could return within a second, so its rate holds only if that H is carried off."]}}, "other_reactions": [{"equation": "EtSH → SEt* + H*, by S–H scission, on the face's metal atoms"}, {"equation": "EtSH → SH* + C₂H₅*", "notes_on_the_results": {"doubts": ["A path with a saddle 0.23 eV lower was passed over, for its poorer product or its other stages."]}}]}, "SiO₂": {"whole_molecule": {"held_by": "2 hydrogen bonds between its S and the face's H", "shortest_distances_Å": {"its S to the face's H": 2.38}, "bader_charge_of_the_bound_molecule_e": 0.08, "binding_energy_eV": {"r²SCAN+rVV10": -0.8, "rev-vdW-DF2": -0.8, "optB88-vdW": -0.97, "HSE06-D3(BJ)": -0.91, "ωB97M-V": -0.79, "spread": "0.18 eV (22%)"}, "vibrations": "calculated", "desorption": {"log10_prefactor_per_second_at_250_C": 16.1, "log10_rate_constant_per_second": {"r²SCAN+rVV10": [7.9, 9.5, 10.5], "rev-vdW-DF2": [8.0, 9.5, 10.6], "optB88-vdW": [5.9, 7.9, 9.2], "HSE06-D3(BJ)": [6.6, 8.5, 9.7], "ωB97M-V": [8.0, 9.6, 10.6], "spread": [2.1, 1.7, 1.4]}}}, "fastest_reaction_by_r²SCAN+rVV10_at_250_C": {"equation": "OH* + EtSH → SEt* + H₂O", "sort": "condensation of its S–H with the face's O–H group", "lengths_at_its_top_Å": {"S–H, parting": 2.23, "Si–O, parting": 1.98, "H–O, forming": 0.97, "Si–S, forming": 2.25}, "reaction_energy_with_the_by_product_in_the_gas_eV": {"r²SCAN+rVV10": 0.5, "rev-vdW-DF2": 0.47, "optB88-vdW": 0.36, "HSE06-D3(BJ)": 0.39, "ωB97M-V": 0.46, "spread": "0.14 eV (28%)"}, "desorption_barrier_of_the_by_product_eV": {"r²SCAN+rVV10": 0.2, "rev-vdW-DF2": 0.06, "optB88-vdW": 0.13, "HSE06-D3(BJ)": 0.06, "ωB97M-V": 0.17, "spread": "0.14 eV (70%)"}, "vibrations": "calculated", "log10_prefactor_per_second_at_250_C": 11.4}, "other_reactions": [{"equation": "EtSH → SEt* + H*, by S–H scission, opening one of the face's Si–O bonds", "notes_on_the_results": {"doubts": ["At 250 °C its product mostly falls back.", "A path with a saddle 0.22 eV lower was passed over, for its poorer product or its other stages."]}}]}}, "inhibitor_layers": {"TiN(100)": {"doubts": ["Some of these results are doubtful; see the notes after them."], "bonds_to_the_face": {"S–Ti": {"for_each_molecule": 1.3, "mean_Å": 2.5}}, "share_of_the_face_hidden_from_above": 0.93, "widest_opening_from_above_Å": 1.2, "widest_opening_with_one_missing_Å": 2.4, "energy_of_adding_the_first_eV": {"r²SCAN+rVV10": -1.4, "rev-vdW-DF2": -1.21, "optB88-vdW": -1.32, "spread": "0.19 eV (14%)"}, "loss_by_heat": {"equation": "2 C₂H₅S* → C₄H₁₀S* + S*", "doubts": ["Some of these results are doubtful; see the notes after them."], "reaction_energy_eV": {"r²SCAN+rVV10": 0.15, "rev-vdW-DF2": 0.21, "optB88-vdW": 0.15, "spread": "0.06 eV (40%)"}, "vibrations": "calculated and estimated", "log10_rate_of_crossing_its_top_per_molecule_per_second": {"r²SCAN+rVV10": [-4.5, -1.1, 1.2], "rev-vdW-DF2": [-3.7, -0.5, 1.7], "optB88-vdW": [-2.7, 0.3, 2.4], "spread": [1.8, 1.4, 1.2]}, "notes_on_the_results": {"doubts": ["Bonds other than its own changed too, and the energies include that.", "In 2 C₂H₅S* → C₄H₁₀S* + S* nothing was followed to the gas. Its products lie where the path ended, which may be far above their lowest places. So the molecule may decompose nearly as fast as it crosses that top.", "The layer is crowded, in that its weakest molecule gains 0.3 eV less than a lone one in r²SCAN+rVV10. Any one molecule's loss can relieve that, so a fast loss may only thin the layer."]}}, "loss_by_H₂": {"equation": "C₂H₅S* + H₂ → EtSH + H*", "doubts": ["An estimate of a top's vibrations is raised by 0.07 eV at 500 K, which is the median excess of the calculated ones in like losses.", "Some of these results are doubtful; see the notes after them."], "reaction_energy_with_the_by_product_in_the_gas_eV": {"r²SCAN+rVV10": 1.62, "rev-vdW-DF2": 1.61, "optB88-vdW": 1.71, "spread": "0.10 eV (6%)"}, "vibrations": "calculated and estimated", "log10_rate_per_molecule_per_second": {"r²SCAN+rVV10": [-10.7, -7.1, -4.6], "rev-vdW-DF2": [-10.5, -7.0, -4.6], "optB88-vdW": [-11.7, -7.9]}, "notes_on_the_results": {"doubts": ["A constrained structure stands in for its transition state, so its rate is rough.", "The layer is crowded, in that its weakest molecule gains 0.3 eV less than a lone one in r²SCAN+rVV10. Any one molecule's loss can relieve that, so a fast loss may only thin the layer."]}}, "notes_on_the_results": {"doubts": ["The program warned of the cell with 10 molecules (density in vacuum)."]}}, "SiO₂": {"no_layer": "No layer was built, since by r²SCAN+rVV10 the whole molecule leaves within a second even at 100 °C, and no reaction that was found would leave a lasting product within an hour at 1 kPa and up to 400 °C."}}, "precursor_on_a_full_layer": {"TiN(100)": {"note": "These take the layer as given, though r²SCAN+rVV10 doesn't show it to stay at 350 °C.", "cell": "1.78 nm², with 232 atoms in the slab and its layer, 2×2 k-points and a cutoff of 540 eV", "doubts": ["Some of these results are doubtful; see the notes after them."], "not_searched": ["No further reaction was searched, since in the learned potential the precursor reacts freely with the face itself."], "whole_molecule": {"held_by": "the charge that it has traded with the surface, with no bond or hydrogen bond, going by distances", "shortest_distances_Å": {"its O to an inhibitor's H": 2.46}, "height_of_its_Ru_above_the_undisturbed_layer's_highest_heavy_atom_Å": 1.5, "bader_charge_of_the_bound_molecule_e": -0.45, "binding_energy_eV": {"r²SCAN+rVV10": -0.72, "rev-vdW-DF2": -0.57, "optB88-vdW": -0.74, "spread": "0.17 eV (24%)"}, "vibrations": "estimated", "desorption": {"log10_prefactor_per_second_at_250_C": 15.4, "log10_rate_constant_per_second": {"r²SCAN+rVV10": [8.1, 9.6, 10.5], "rev-vdW-DF2": [9.9, 11.0, 11.7], "optB88-vdW": [8.0, 9.4, 10.4], "spread": [1.9, 1.6, 1.3]}}}, "notes_on_the_results": {"doubts": ["The bound precursor is partly or wholly an ion, with no bond to the face or the layer. Such ions repel, so this binding holds only for about one to a cell, and doesn't show that they would fill the sites. No hybrid checked that transfer of charge, which semilocal functionals tend to overstate."]}}}, "precursor_on_a_layer_with_one_molecule_missing": {"TiN(100)": {"note": "These take the layer as given, though r²SCAN+rVV10 doesn't show it to stay at 350 °C.", "cell": "1.78 nm², with 224 atoms in the slab and its layer, 2×2 k-points and a cutoff of 540 eV", "not_searched": ["No further reaction was searched, since in the learned potential the precursor reacts freely with the face itself."], "whole_molecule": {"held_by": "bonding of its O to the face's Ti and bonding of its Ru to an inhibitor's S", "shortest_distances_Å": {"its O to the face's Ti": 1.72}, "height_of_its_Ru_above_the_undisturbed_layer's_highest_heavy_atom_Å": -1.9, "bader_charge_of_the_bound_molecule_e": -1.75, "binding_energy_eV": {"r²SCAN+rVV10": -6.78, "rev-vdW-DF2": -5.64, "optB88-vdW": -6.02, "spread": "1.14 eV (17%)"}, "vibrations": "estimated", "desorption": {"log10_prefactor_per_second_at_250_C": 17.8, "log10_rate_constant_per_second": {"r²SCAN+rVV10": [-62.7, -47.3, -36.9], "rev-vdW-DF2": [-49.1, -36.3, -27.6], "optB88-vdW": [-53.7, -40.0, -30.7], "spread": [13.6, 11.0, 9.3]}}}, "fastest_reaction_by_r²SCAN+rVV10_at_250_C": {"equation": "RuO₄ → RuO₃* + O*", "doubts": ["Some of these results are doubtful; see the notes after them."], "sort": "scission of its Ru–O bond", "lengths_at_its_top_Å": {"Ru–O, parting": 2.4}, "reaction_energy_eV": {"r²SCAN+rVV10": -5.9, "rev-vdW-DF2": -4.64, "optB88-vdW": -5.15, "spread": "1.26 eV (21%)"}, "vibrations": "from the clean face and estimated", "log10_prefactor_per_second_at_250_C": 13.2, "notes_on_the_results": {"doubts": ["By r²SCAN+rVV10 at 250 °C its product mostly falls back, so its rate rests on the assumed further step, and would be higher if that is quicker.", "The search moved inhibitors by up to 2.0 Å across the face, and the energies include that. No barrier to those moves was calculated, so the layer may block more than this shows.", "Other bonds changed too, or an inhibitor was pushed up, and the energies include that."]}}}}, "comparison": {"about": "These are calculated steps on ideal slabs, and no forecast of whether or where a film grows, even where the methods agree. A rule that we built on such steps called 22 of 50 published cases of selective deposition rightly (44%), where always saying “no selectivity” gets 25. What follows comes from the same states as the rates above. The precursor's uptake is how often an empty site gains it for at least a second. Where the bound molecule stays that long, every collision is assumed to count, less any that a calculated saddle before that state turns back. Otherwise it's the collisions times the chance of its likeliest reaction that leaves its central atom there. It has a range where a product can fall back or carry that atom off, or where the whole molecule, if it ignored its neighbours, would fill most sites but leaves within a second, as the further step that uses that state up takes a second or no time. Where r²SCAN+rVV10 has a by-product leave within that second, its calculated exit is the further step, and gives no range. By our own criterion the inhibitor stays where a lone molecule takes the layer's form within 100 s at 100 Pa, and then can't return to the gas within a second. A form that loses an H to a metal, or an acidic one to a bare metallic nitride's N or a metal's adsorbed O (whose hop to the metal is assumed), stays instead unless it's over 0.2 eV uphill in free energy, with that H adsorbed or gone as H₂ at 0.1 Pa, and always where we lack the H's energy. The layer is then taken to be complete, unless heat removes one of its molecules, or takes one over the top of a scission on a metal (other than a β hydrogen's), within a second, which may only thin it, and the precursor then has no rate. Nor has it where a form that wouldn't last crosses such a top, or loses one of two fragments other than H, sooner than it returns to the gas. Otherwise, where no form stays the surface is taken to be clean, though a few molecules may still break there, and where only another form does, whose layer wasn't calculated, the precursor has no rate. A layer is full by our own cut-off on what a further molecule gains, and a missing molecule's site is as it was before the inhibitor came. Further bonds, cross-links and reactions of a molecule's leftover ligands are left out, and only a few sorts of loss were searched. A form that has given off a by-product is assumed not to return, though on a hydroxylated oxide it might, by taking a neighbouring OH's proton.", "the_inhibitor's_fate": {"TiN(100)": {"r²SCAN+rVV10": ["stays", "stays", "thins or decomposes"], "rev-vdW-DF2": ["stays", "stays", "thins or decomposes"], "optB88-vdW": ["stays", "thins or decomposes", "thins or decomposes"]}, "SiO₂": {"r²SCAN+rVV10": ["reacts too slowly to stay", "reacts too slowly to stay", "reacts too slowly to stay"], "rev-vdW-DF2": ["reacts too slowly to stay", "reacts too slowly to stay", "reacts too slowly to stay"], "optB88-vdW": ["reacts too slowly to stay", "reacts too slowly to stay", "reacts too slowly to stay"], "HSE06-D3(BJ)": ["reacts too slowly to stay", "reacts too slowly to stay", "reacts too slowly to stay"], "ωB97M-V": ["reacts too slowly to stay", "reacts too slowly to stay", "reacts too slowly to stay"]}}, "log10_of_the_precursor's_uptake_on_TiN(100)_over_that_on_SiO₂": {"without the inhibitor": {"r²SCAN+rVV10": ["11.3 to 23.4", "10.0 to 22.0", "9.1 to 21.1"], "rev-vdW-DF2": ["12.2 to 24.7", "10.7 to 23.1", "9.6 to 21.9"], "optB88-vdW": ["10.1 to 22.2", "9.0 to 21.1", "8.2 to 20.3"], "spread": [2.5, 2.0, 1.6]}}, "at_250_C": {"the inhibitor": "By r²SCAN+rVV10, on TiN(100) the inhibitor stays, and on SiO₂ it reacts too slowly to stay. On TiN(100) the layer's form lasts only if the H that it loses is carried off. On TiN(100) heat breaks up a better-held molecule of the layer in very roughly 10^1 s (2 C₂H₅S* → C₄H₁₀S* + S*, +0.2 eV), though its fragments may rejoin. What that leaves can differ from the calculated gap. On TiN(100) one more molecule would still lower the free energy, by about 0.7 eV, so a real layer may be denser, and may block better. By optB88-vdW, on TiN(100) it thins or decomposes.", "without the inhibitor": "By r²SCAN+rVV10, on TiN(100) the precursor binds by 8.8 eV and stays, and is assumed to be taken up at every collision, which is an upper limit, as any barrier on its way in is left out. On TiN(100) its bound state already has a bond far longer than in the gas, and so is partly reacted. On SiO₂ the precursor is taken up by reacting (O–H* + RuO₄ → O–RuO₃(OH)*), at under 10^-10 s⁻¹, or at about 10^-6 s⁻¹ if that product, which can fall back, is used up at once. Its calculated uptake is at least tenfold faster on TiN(100) by all 3 methods."}}, "run_times": {"about": "Measured hours of all the calculations that this pair draws on, most of which other records share. A card is a GPU.", "programs": ["dft", "dft", "PET-MAD-S 1.6.0", "dft-python", "simple-dftd3 1.7"], "r²SCAN+rVV10": {"core_hours": 1517.21}, "rev-vdW-DF2": {"core_hours": 148.19}, "optB88-vdW": {"core_hours": 178.66}, "HSE06-D3(BJ)": {"core_hours": 0.1, "card_hours": 0.07}, "ωB97M-V": {"core_hours": 0.27, "card_hours": 0.13}, "searches, and other runs": {"core_hours": 731.95, "card_hours": 0.17}}}